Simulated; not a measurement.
{"formula": "Nb3MoGa2C2", "space_group": "P3m1", "property": "optical response and colour of a metal", "method": {"name": "r²SCAN", "program": "dft", "known_error": "In our tests on 21 metals, its reflectance near 633 nm missed the measured one by 4 percentage points in the median, but by 19 to 28 in copper, TiN and AuAl₂, and in an earlier test by 38 in VN."}, "notes": ["The spectrum is that of independent particles, without local fields or spin–orbit coupling. The free electrons' damping isn't calculated, but taken as 0.1 eV. The transitions between bands are smeared by 0.1 eV, and their lifetimes, which would smooth peaks and dips, are left out.", "A reflectance is a flat surface's at normal incidence, and the colour is that of its mirror reflection in daylight. They and ε are means over polarisations. The film is free-standing and has that mean ε, and the sunlight is AM1.5G. The sphere is far smaller than the wavelength, and a value for a range is a mean over photon energy. The dip is the lowest clear local minimum from 390 to 750 nm, and its place is only rough.", "The lowest plasmon is taken as the first energy at which ε₁ rises through zero with an ε₂ under 2, or under 5 if that zero is sharp. The strongest peak of energy loss can lie far higher. Over 8 eV ε₁ often grazes zero, so the plasmon can be many eV wide, and another zero could have counted. Its energy hasn't been tested against measurement."], "structure": {"cell": {"a": 3.13, "c": 13.32}, "sites": [["Nb", "1a", 0, 0, 0], ["Nb", "1a", 0, 0, 0.3244], ["Nb", "1b", "1/3", "2/3", 0.5082], ["Mo", "1b", "1/3", "2/3", 0.8242], ["Ga", "1a", 0, 0, 0.67], ["Ga", "1b", "1/3", "2/3", 0.1624], ["C", "1c", "2/3", "1/3", 0.4162], ["C", "1c", "2/3", "1/3", 0.9075]], "relaxed_in": "r²SCAN", "starting_structure": "a calculated one from the Open Quantum Materials Database"}, "values": {"unscreened_plasma_energy_of_free_electrons_eV": 4.12, "least_unscreened_plasma_energy_over_polarisations_eV": 1.81, "polarisation_of_plasmon_and_onset": "across c", "lowest_plasmon_eV": 20.22, "interband_onset_eV": null, "reflectance_percent": {"450 nm": 50, "550 nm": 48, "633 nm": 47, "650 nm": 47}, "permittivity_at_633_nm": {"ε1": 8.8, "ε2": 17}, "dip_in_reflectance": {"wavelength_nm": 690, "reflectance_percent": 47}, "interband_ε2": {"0.5 eV": 34, "0.75 eV": 35, "1 eV": 35, "1.25 eV": 32, "1.5 eV": 19, "2 eV": 17, "3 eV": 21, "5 eV": 12}, "colour_CIELAB": {"L*": 75, "a*": 0, "b*": -2, "C*": 2}, "sunlight_absorbed_by_an_opaque_piece_percent": 45, "daylight_through_a_10_nm_film_percent": 23, "width_of_hyperbolic_range_eV": 0.0, "absorption_of_a_small_sphere_in_water_um2_per_um3": {"400 to 700 nm": 11, "700 to 1350 nm": 5.5}, "mean_interband_ε2_from_800_to_2500_nm": 31}, "ground_state": {"method": "r²SCAN", "program": "dft", "energy_above_hull_meV_per_atom": 40, "magnetic_order": "none"}, "notes_on_the_results": {"notes": ["The free electrons' plasma energy is 4.12 eV (4.9 across c and 1.8 along c). The plasmon is given for light polarised across c, where the crystal conducts best. That polarisation's ε₁ first rises through zero at 0.92 eV, but with an ε₂ of 37 that is too damped to count as a plasmon. The lowest zero that is sharp, or has little loss, is the plasmon at 20.22 eV.", "Up to 8 eV, the mean ε₂ of the transitions between bands has local peaks of 21 at 3.0 eV and 13 at 6.7 eV. For light polarised across c, the ε₂ of the transitions between bands is already over 1 at 0.3 eV, the lowest energy that is looked at, so no onset is given. A clear window, in which it stays under 1 just above the plasmon, is looked for only where the plasmon lies under 5 eV.", "At 633 nm, depending on the polarisation, it reflects 46% across c and 49% along c, a contrast of 3 points.", "Between 0.5 and 5 eV, a small sphere of it in water absorbs with its most prominent peak at 4.52 eV, where its cross-section for each volume is 40 μm² per μm³ and ε is 1.3 + 8.3i for the polarisation that absorbs most. The sphere's plasmon needs ε₁ near −3.5 and a small ε₂.", "From 5.60 eV to 6.71 eV, ε₁ is negative for one polarisation and positive for another, and that is the widest of several such stretches. But to count as hyperbolic it has to be larger in size than ε₂ in both, and no such range is 0.05 eV wide. Within that stretch it comes nearest at 6.56 eV, where ε is −1.8 + 11i across c and 2.7 + 16i along c."]}, "run_times": {"this_property": ["r²SCAN single point with independent-particle optics (8 atoms, 784 k-points, 101 bands, k·p interpolation between the k-points): 90 s on 4 vCPUs (AMD EPYC)."]}}